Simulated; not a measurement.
{"formula": "ZnMoO4", "space_group": "P2_1/c", "property": "relaxed structure and formation energy", "method": {"name": "r²SCAN", "program": "dft", "known_error": "On oxides and halides in our tests, it missed measured formation enthalpies by 0.07 eV per atom and volumes by 1% on average. Its competing phases and elements may have used one too. Put on one zero, their energies agreed within 0.13 meV per atom in nine of ten, but about one magnetic run in fifty ended in another state."}, "notes": ["The hull is built from a list of measured and predicted phases of these elements, in the same method. Most of those were relaxed by a learned potential and then loosely by DFT, which in a few left the potential's cell as it was.", "In our tests the cohesive energies of 22 transition metals missed by 0.4 eV per atom on average, and a compound carries its elements' errors in proportion.", "A label such as O1 counts that element's sites, in the structure's order.", "The formation energy is relative to hcp Zn, bcc Mo and O₂ molecules.", "In a wide-gap oxide of Ti, V, Nb, Ta, Mo or W, the gap in r²SCAN is typically 0 to 15% below the measured edge of absorption, by our tests."], "caution": "Some of these results are doubtful; see the notes after them.", "structure": {"cell": {"a": 5.243, "b": 8.404, "c": 8.27, "beta": 113.31}, "sites": [["Zn", "4e", 0.0808, 0.0358, 0.3351], ["Mo", "4e", 0.3553, 0.6967, 0.5675], ["O", "4e", 0.124, 0.6359, 0.0135], ["O", "4e", 0.251, 0.5705, 0.3807], ["O", "4e", 0.3197, 0.5979, 0.7446], ["O", "4e", 0.305, 0.23, 0.3696]], "relaxed_in": "r²SCAN", "before_relaxation": {"source": "a calculated one from the Alexandria database", "space_group": "P2_1/c", "cell": {"a": 5.677, "b": 9.635, "c": 9.424, "beta": 117.09}, "sites": [["Zn", "4e", 0.1216, 0.0945, 0.2694], ["Mo", "4e", 0.2775, 0.7051, 0.6336], ["O", "4e", 0.0555, 0.653, 0.1062], ["O", "4e", 0.1709, 0.6134, 0.4497], ["O", "4e", 0.2715, 0.5886, 0.7823], ["O", "4e", 0.3924, 0.232, 0.3007]]}}, "values": {"formation_energy_eV_per_atom": -1.979, "energy_above_hull_meV_per_atom": 0, "cohesive_energy_eV_per_atom": 5.06, "band_gap_eV": 3.65, "gap_is_direct": false, "least_direct_gap_eV": 3.7, "density_g_per_cm3": 4.47, "volume_Å3_per_atom": 13.94, "magnetic_order": "none", "dimensions_of_bonding": 3, "is_polar": false, "nearest_neighbours_Å": {"Mo–O": 1.76, "Zn–O": 1.96}, "neighbours": {"Zn": "5 O at 1.96 to 2.12 Å [distorted ZnO₅ trigonal bipyramid]", "Mo": "4 O (2 at 1.76, 1 at 1.77 and 1 at 1.79 Å) [MoO₄ tetrahedron, angles 107 to 113°]", "O1": "1 Mo at 1.79 Å and 2 Zn at 2.01 and 2.12 Å", "O2": "1 Mo at 1.77 Å and 1 Zn at 1.96 Å (Mo–O–Zn 138°)", "O3": "1 Mo at 1.76 Å and 1 Zn at 2.03 Å (Mo–O–Zn 148°)", "O4": "1 Mo at 1.76 Å and 1 Zn at 1.96 Å (Mo–O–Zn 144°)"}, "shortest_distances_of_other_pairs_Å": {"Zn–Zn": 3.22, "Zn–Mo": 3.42, "Mo–Mo": 3.98}, "lowest_mixture_of_other_formulas": [{"formula": "Zn3Mo2O9", "space_group": "P2_1/m", "share_of_atoms": 0.778, "formation_energy_eV_per_atom": -1.925, "structure_is_from": "the Materials Project"}, {"formula": "MoO3", "space_group": "P2_1/c", "share_of_atoms": 0.222, "formation_energy_eV_per_atom": -2.069, "structure_is_from": "the Materials Project"}], "energy_above_that_mixture_meV_per_atom": -21}, "measured": ["Measured on ZnMoO4 (P2/c): band gap 3.17 eV (powder, diffuse reflectance).", "Measured on ZnMoO4 (wolframite, P2/c): band gap 3.22 eV.", "Measured on ZnMoO4 (P-1): density 4.34 g/cm³.", "Measured on ZnMoO4 (P-1): formation enthalpy -1139.7 kJ/mol.", "Measured on ZnMoO4 (P2/c): optical gap 3.17 eV (at an unstated temperature, by optical absorption, on a powder of microcrystals).", "Measured on ZnMoO4 (P-1): volume 14.27 Å³/atom (diffraction)."], "notes_on_the_results": {"notes": ["DFT reaches this structure both by itself and after a learned potential has taken the relaxation's first steps. No distortion of lower symmetry was looked for, except any that an order of spins or orbitals brings, so the crystal may be unstable against one.", "The crystal's relaxation moved far from the starting structure.", "Through its 5 O, Zn shares an edge with 1 Zn, and corners with 5 Mo. Through its 4 O, Mo shares corners with 5 Zn.", "The MoO₃ in the mixture lies 28 meV per atom below a measured form, which is in space group Pnma (COD 9014987).", "Another structure of this formula, one from the Materials Project in space group P2/c, lies 5 meV per atom below the crystal, which counts as a tie, and its volume is about 22% smaller.", "Another structure of this formula, a measured one (COD 1528282) in space group P-1, lies 3 meV per atom below the crystal, which counts as a tie, and its volume is about 3% larger.", "No moments survive from a start with parallel spins.", "The band gap is indirect, from a point near k = (0.13, 0, 0.25) to a point near k = (0.15, 0, −0.05). At their nearest, the two edges' k-points lie 0.24 Å⁻¹ apart. The least direct gap lies at a point near k = (0.14, 0.04, 0.15). Here k is in the reciprocal axes of the conventional cell."]}, "run_times": {"relaxation_and_ground_state": ["The learned potential PET-MAD, first guess at the structure, which DFT may not use (24 atoms): 24 s on 4 vCPUs (Intel Xeon).", "r²SCAN single point, 3 runs (24 atoms): from 9 s (36 k-points, spin-polarised) to 12 s (24 k-points, spin-polarised) on 16 vCPUs (AMD EPYC), summing to 31 s.", "r²SCAN relaxation, 3 runs (24 atoms): from 8 s (20 k-points, 2 steps) to 20 s (12 k-points, 14 steps) on 16 vCPUs (AMD EPYC), summing to 39 s.", "r²SCAN single point with band energies, 2 runs (24 atoms, 36 k-points): 9 s (bands at 26 k-points) and 23 s (bands at 76 k-points) on 16 vCPUs (AMD EPYC).", "r²SCAN single point with band energies (24 atoms, 36 k-points, bands at 10 k-points): 18 s on 4 vCPUs (AMD EPYC).", "Together these used 30 vCPU-minutes."]}}